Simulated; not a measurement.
{"formula": "Hf3TaN2", "space_group": "Cmcm", "property": "electric field gradients and quadrupole couplings", "method": {"name": "r²SCAN", "program": "dft", "known_error": "In our tests on 74 crystals, 83 quadrupole couplings of various elements lay typically 10% from the measured ones, and within 25% four times in five, though small ones can be far off."}, "notes": ["The gradients are for atoms at rest. Vzz is the tensor's principal value of largest size. A coupling is the size of eQVzz/h, for the isotope's tabulated quadrupole moment Q (Stone, IAEA, INDC(NDS)-0833, 2021). A site's number counts its element's sites in the structure's order.", "Spin–orbit coupling is left out, which can move the gradients at and beside Hf and Ta. In our tests it moved some heavy elements' by next to nothing, and Bi's in Bi₂Se₃ by over half."], "caution": "Some of these results are doubtful; see the notes after them.", "values": {"sites": {"Hf1": {"Vzz_1e21_V_per_m2": 29.1, "asymmetry": 0.42, "isotope": "177Hf", "quadrupole_coupling_size_MHz": 2369, "highest_NQR_line_MHz": 499}, "Hf2": {"Vzz_1e21_V_per_m2": 18.0, "asymmetry": 0.57, "isotope": "177Hf", "quadrupole_coupling_size_MHz": 1467, "highest_NQR_line_MHz": 304}, "Ta": {"Vzz_1e21_V_per_m2": 21.1, "asymmetry": 0.55, "isotope": "181Ta", "quadrupole_coupling_size_MHz": 1619, "highest_NQR_line_MHz": 336}, "N1": {"Vzz_1e21_V_per_m2": 1.07, "asymmetry": 0.21, "Vzz_axis": "towards a neighbouring Ta", "isotope": "14N", "quadrupole_coupling_size_MHz": 0.531, "highest_NQR_line_MHz": 0.426}, "N2": {"Vzz_1e21_V_per_m2": -0.11, "asymmetry": 0.02, "Vzz_axis": "along a", "isotope": "14N", "quadrupole_coupling_size_MHz": 0.052, "highest_NQR_line_MHz": 0.04}}}, "structure": {"cell": {"a": 7.541, "b": 7.347, "c": 6.418}, "sites": [["Hf", "4c", 0, 0.2067, 0.25], ["Hf", "8e", 0.293, 0, 0], ["Ta", "4c", 0, 0.7975, 0.25], ["N", "4a", 0, 0, 0], ["N", "4c", 0, 0.5056, 0.25]], "relaxed_in": "r²SCAN", "starting_structure": "a calculated one from the Alexandria database"}, "ground_state": {"method": "r²SCAN", "program": "dft", "energy_above_hull_meV_per_atom": 102, "magnetic_order": "none"}, "notes_on_the_results": {"notes": ["At N2, a coarser mesh of k-points changes the gradient by 13%.", "By Löwdin's projections, N1's p orbital along the axis of Vzz holds 1.37 electrons, and the two across it 1.40 each on average; N2's p orbital along the axis of Vzz holds 1.40 electrons, and the two across it 1.39 each on average. These counts move charge from anions to cations, so they compare only between sites with like neighbours, and to about 0.03 electron. In our tests an imbalance of under 0.2 electron followed the gradient poorly.", "At Hf1, Hf2 and Ta, a coarser mesh of k-points may change the gradient by up to a quarter, or by 0.04 × 10²¹ V/m² where it is small."]}, "run_times": {"this_property": ["r²SCAN single point with electric field gradients (12 atoms, 1,008 k-points): 21 s on 16 vCPUs (AMD EPYC).", "r²SCAN single point with electric field gradients (12 atoms, 500 k-points): 37 s on 4 vCPUs (AMD EPYC).", "r²SCAN single point (12 atoms, 500 k-points): 50 s on 4 vCPUs (AMD EPYC).", "Together these used 11 vCPU-minutes."]}}